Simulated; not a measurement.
{"formula": "Hf3Ge", "space_group": "P4_2/n", "property": "pair of antisites", "of": {"defect": "Ge and Hf on each other's sites", "charge": 0}, "method": {"name": "r²SCAN supercell, relaxed in a fixed cell", "program": "dft", "known_error": "It wasn't checked against measurement; in our tests larger cells changed it by up to 0.52 eV, and may change it by more where the two atoms aren't neighbours or leave their sites."}, "notes": ["Two nearby atoms of unlike elements, from among Ge and Hf, were exchanged in a supercell of 64 atoms that repeats every 10.8 Å, and all atoms were relaxed in the fixed cell.", "An element's sites are numbered in the order in which the structure lists them.", "The values leave out spin–orbit coupling."], "structure": {"origin_choice": 2, "cell": {"a": 10.936, "c": 5.417}, "sites": [["Hf", "8g", 0.034, 0.5686, 0.2446], ["Hf", "8g", 0.1096, 0.2224, 0.0284], ["Hf", "8g", 0.1428, 0.6677, 0.7242], ["Ge", "8g", 0.0463, 0.2087, 0.5359]], "relaxed_in": "r²SCAN", "starting_structure": "a calculated one from the Materials Project"}, "values": {"energy_to_exchange_two_nearby_atoms_eV": 3.27}, "ground_state": {"method": "r²SCAN", "program": "dft", "energy_above_hull_meV_per_atom": 19, "magnetic_order": "none"}, "notes_on_the_results": {"notes": ["The cheapest pair is Ge–Hf3 (2.77 Å), whose exchange takes 3.27 eV.", "The mean distance to the atoms that were nearest to each site goes from 2.81 to 2.94 Å with Hf on Ge's site (8 Hf and 1 Ge, which end at 2.69 to 3.29 Å) and from 2.91 to 2.90 Å with Ge on Hf3's site (3 Hf and 1 Ge, which end at 2.69 to 3.38 Å). Those atoms are each site's nearest before the swap, and needn't be so afterwards. The distances that shorten by 0.4 Å or more, to under 3.6 Å, are 3 Ge–Hf from 3.36 to 2.81 Å. In all, 1 Ge and 1 Hf move by 0.6 to 0.8 Å.", "A learned potential (PET-OMat) gave DFT its first guesses, and found no other low minimum by pushing the atoms around this pair, leaving aside any in which it goes back. Also relaxed: Ge–Hf3 (2.84 Å), 0.18 eV higher; Ge–Hf1 (2.75 Å), 0.37 eV higher; Ge–Hf1 (2.90 Å), 0.55 eV higher; Ge–Hf1 (2.85 Å), 0.61 eV higher; Ge–Hf2 (2.76 Å), 0.92 eV higher. That comparison is only on the relaxation's coarser k-points. Further pairs were relaxed only with that potential, which puts Ge–Hf2 (2.79 Å), Ge–Hf2 (2.77 Å) and Ge–Hf2 (2.84 Å) higher, though it can misrank them."]}, "run_times": {"this_property": ["The learned potential PET-OMat, relaxations of a supercell with an antisite pair (64 atoms, 9 defect positions): 29 s on 16 vCPUs (Intel Xeon).", "r²SCAN relaxation in a fixed cell, 2 runs (64 atoms, 3×3×3 k-mesh, 6 steps): 4.8 to 4.9 min each on 16 vCPUs.", "r²SCAN relaxation in a fixed cell, 5 runs (64 atoms, 3×3×3 k-mesh): from 9 s (5 steps) to 12 s (7 steps) on one H100 GPU, summing to 51 s.", "r²SCAN single point, 2 runs (32 atoms): 69 s (54 k-points) and 3.6 min (216 k-points) on 4 vCPUs (Intel Xeon).", "r²SCAN single point (64 atoms, 108 k-points): 8.4 min on 16 vCPUs (AMD EPYC).", "Together these used 5.3 vCPU-hours and 51 s of an H100.", "Its runs, timed or not, include those on the perfect crystal."]}}